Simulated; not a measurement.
{"material": "amorphous Ge₂₉Ga₂₆Si₁₄Te₃₁", "family": "selector and phase-change alloys", "design": {"base": "Ge", "second": "Te", "second_percent": 31, "third": "Si", "third_percent": 14, "fourth": "Ga", "fourth_percent": 26}, "nominal_atomic_percent": {"Ga": 26.0, "Ge": 29.0, "Si": 14.0, "Te": 31.0}, "method": "One cell of this glass, which learned potentials quenched from the melt and DFT then relaxed. One cell's values scatter about the glass's. The melts were cooled under a load, which was chosen to bring six trial glasses near their measured densities. So fast a quench leaves more disorder than a real glass has, and the composition may really crystallise or unmix. VASP then calculated the cells in r²SCAN+rVV10 at one k-point, without spin. A cell counts as relaxed if no force is over 0.15 eV/Å. A learned potential proposes how the ions follow a strain or a field, and directions in which it slides are pinned. That can leave one cell's modulus a fifth too high. The moduli are Voigt's averages, an upper bound. Neighbours are counted within 0.4 Å of the sum of their covalent radii but not across four-membered rings, and their means are over the atoms. The mean bond length averages each kind of bond's median. The formation energy is from the elements' crystals and molecules, whose runs had their own cutoff and k-meshes, with no correction. The electrons' responses are plain r²SCAN's. The spectrum is of independent electrons on a finer mesh, with the empty bands raised by HSE06's shift. Tauc's line is fitted where α is 100,000 to 400,000 per cm. The index is at 1550 nm, from that spectrum alone. The index leaves out the defects' absorption, below the Tauc gap or under 0.25 eV in r²SCAN. A nearly gapless cell's index can be a fifth from the others'.", "check_against_measurements": {"summary": "Against measurements on chalcogenide films and glasses, this method's mean error, and its root-mean-square error in a change, were: density 3% low and 4% (32 cases, and 1 with no value); Young's modulus 14% low and 20% (32 cases); index 7% high and 11% (18 cases); dielectric constant κ 4% high and 24% (8 cases, and 2 with no value); Tauc gap 22% low and 29% (27 cases). Over amorphous materials of all sorts, they were 1% high and 2% for 50 bond lengths, and 1% high and 13% for 53 coordination numbers. Between like materials the Tauc gap did no better than predicting no change. There were too few cases to judge dielectric constant κ. No formation energy or thermal conductivity was compared.", "properties": {"density": {"bar": "met", "least_change_taken_as_resolved": "10%"}, "Young's modulus": {"bar": "missed, with an error in a change of 20%, against a bar of 13% and 44% for predicting no change", "least_change_taken_as_resolved": "22%"}, "refractive index": {"bar": "missed, with an error in a change of 11%, against a bar of 3.5% and 22% for predicting no change", "least_change_taken_as_resolved": "13%"}, "mean bond length": {"bar": "missed, with an error in a change of 2.7% among films, against a bar of 2% and 22% for predicting no change", "least_change_taken_as_resolved": "4%"}, "mean coordination number": {"bar": "missed, with an error in a change of 13% (15% among films), against a bar of 10% and 69% for predicting no change", "least_change_taken_as_resolved": "17%"}}, "failed": {"Tauc gap, between like materials": "an error in a change of 29%, against a bar of 9% and 24% for predicting no change"}}, "atoms_in_the_cell": {"Ga": 26, "Ge": 29, "Si": 14, "Te": 31}, "density_g_per_cm3": 5.015, "youngs_modulus_gpa": 52.154, "mean_coordination": 3.6, "mean_bond_length_angstrom": 2.558, "formation_energy_ev_per_atom": -0.02, "bulk_modulus_gpa": 35.255, "shear_modulus_gpa": 20.804, "failures": [], "structure_from_the_learned_potential": {"cubic_cell_side_angstrom": 14.036, "positions_angstrom": {"Ga": [[5.123, 11.894, 4.862], [13.09, 2.349, 4.526], [10.074, 13.739, 12.581], [7.942, 12.753, 7.29], [12.582, 14.021, 7.048], [5.607, 1.384, 1.71], [13.609, 13.078, 0.214], [11.053, 9.661, 3.866], [13.413, 8.433, 11.695], [4.198, 12.923, 10.076], [0.324, 9.595, 1.362], [9.103, 13.388, 3.494], [8.692, 6.553, 3.239], [13.107, 12.608, 3.764], [1.98, 9.176, 10.685], [13.699, 3.044, 8.702], [6.03, 1.37, 5.911], [13.719, 6.391, 5.606], [5.917, 8.943, 2.597], [7.98, 5.32, 13.974], [2.767, 7.867, 13.901], [13.024, 11.533, 10.395], [3.881, 3.667, 8.635], [4.652, 12.011, 0.708], [12.026, 5.477, 2.661], [9.378, 4.777, 10.205]], "Ge": [[4.98, 8.504, 9.668], [6.327, 3.904, 1.403], [3.304, 7.118, 6.366], [8.798, 11.979, 11.27], [4.947, 5.809, 4.949], [12.559, 6.334, 12.645], [7.875, 0.485, 1.585], [12.664, 2.691, 10.92], [2.868, 0.91, 10.949], [4.023, 10.518, 10.686], [11.047, 0.893, 10.668], [7.01, 12.394, 1.011], [7.032, 1.784, 11.624], [4.712, 2.639, 10.821], [5.201, 10.387, 12.892], [7.342, 11.063, 5.632], [7.612, 9.957, 12.198], [9.81, 3.669, 13.763], [6.886, 8.799, 6.439], [2.617, 5.739, 8.284], [8.833, 9.36, 0.241], [11.656, 13.13, 9.123], [11.695, 7.029, 0.84], [8.719, 1.501, 13.515], [11.182, 4.45, 11.824], [3.066, 7.035, 10.264], [7.288, 8.175, 10.432], [0.643, 2.31, 12.335], [6.707, 7.43, 4.395]], "Si": [[10.636, 3.614, 1.977], [11.953, 1.762, 2.471], [1.101, 9.587, 13.043], [12.07, 9.226, 1.673], [8.956, 10.974, 3.883], [7.725, 10.399, 2.024], [9.277, 7.1, 0.923], [11.263, 12.797, 0.381], [9.527, 11.987, 8.93], [4.664, 8.888, 7.311], [8.381, 8.089, 8.263], [10.909, 10.523, 0.192], [2.868, 6.003, 12.384], [11.274, 13.609, 2.572]], "Te": [[0.278, 4.581, 3.771], [11.076, 6.991, 4.74], [4.156, 3.942, 13.089], [4.448, 0.466, 4.108], [5.879, 0.126, 8.245], [3.921, 10.6, 2.879], [6.475, 13.254, 11.704], [0.939, 12.105, 12.163], [9.496, 5.858, 7.847], [10.302, 9.702, 8.115], [11.762, 2.549, 6.858], [4.153, 4.76, 2.724], [1.724, 7.584, 2.175], [0.043, 1.615, 0.902], [8.637, 0.788, 5.702], [3.523, 11.113, 6.901], [3.695, 0.353, 0.173], [5.382, 7.992, 0.116], [0.691, 4.911, 13.22], [1.026, 12.02, 2.114], [1.207, 8.486, 5.582], [8.461, 3.849, 3.362], [11.269, 10.005, 11.766], [2.023, 1.7, 8.414], [8.833, 2.136, 9.628], [14.012, 5.631, 8.198], [5.808, 3.922, 6.742], [0.516, 0.229, 5.322], [12.634, 10.871, 5.595], [13.902, 9.364, 9.154], [7.174, 5.694, 11.387]]}}, "structure_relaxed_by_dft": {"cubic_cell_side_angstrom": 13.989, "positions_angstrom": {"Ga": [[5.05, 11.804, 4.838], [13.159, 2.326, 4.486], [9.993, 13.675, 12.549], [7.783, 12.704, 7.35], [12.476, 13.711, 6.82], [5.685, 1.437, 1.599], [13.573, 13.065, 0.182], [10.997, 9.719, 3.899], [13.347, 8.425, 11.581], [4.21, 12.881, 10.242], [0.363, 9.603, 1.36], [9.148, 13.418, 3.602], [8.66, 6.508, 3.214], [13.227, 12.637, 3.701], [1.94, 9.104, 10.608], [13.584, 2.927, 8.552], [5.858, 1.337, 5.926], [13.606, 6.37, 5.672], [5.917, 8.834, 2.592], [8.064, 5.387, 13.892], [2.787, 7.935, 13.743], [12.912, 11.472, 10.28], [3.693, 3.585, 8.574], [4.604, 11.915, 0.728], [12.106, 5.507, 2.679], [9.39, 4.727, 10.154]], "Ge": [[4.926, 8.459, 9.573], [6.423, 3.949, 1.352], [3.195, 7.062, 6.272], [8.783, 11.883, 11.262], [4.853, 5.731, 4.9], [12.568, 6.352, 12.618], [7.96, 0.508, 1.634], [12.62, 2.657, 10.813], [3.042, 0.984, 11.19], [3.974, 10.455, 10.665], [11.042, 0.823, 10.663], [6.948, 12.385, 1.026], [7.013, 1.884, 11.689], [4.717, 2.814, 10.831], [5.12, 10.289, 12.877], [7.25, 11.04, 5.651], [7.535, 9.912, 12.17], [9.856, 3.692, 13.726], [6.822, 8.744, 6.371], [2.473, 5.669, 8.164], [8.806, 9.417, 0.273], [11.588, 13.099, 9.015], [11.754, 7.079, 0.878], [8.739, 1.542, 13.521], [11.211, 4.445, 11.785], [3.03, 6.967, 10.128], [7.236, 8.134, 10.38], [0.676, 2.286, 12.192], [6.655, 7.312, 4.374]], "Si": [[10.697, 3.635, 1.973], [12.025, 1.78, 2.402], [1.034, 9.623, 12.975], [12.065, 9.307, 1.728], [8.91, 11.013, 3.943], [7.655, 10.381, 2.102], [9.328, 7.164, 0.941], [11.22, 12.804, 0.423], [9.444, 11.957, 8.918], [4.585, 8.823, 7.22], [8.327, 8.059, 8.192], [10.891, 10.542, 0.202], [2.875, 6.028, 12.278], [11.308, 13.608, 2.61]], "Te": [[0.388, 4.595, 3.886], [11.088, 7.018, 4.752], [4.216, 4.053, 13.13], [4.401, 0.385, 4.04], [5.715, 0.146, 8.332], [3.874, 10.418, 2.888], [6.47, 13.271, 11.786], [0.872, 12.101, 12.034], [9.356, 5.784, 7.775], [10.244, 9.691, 8.027], [11.696, 2.412, 6.706], [4.18, 4.453, 2.769], [1.678, 7.464, 2.015], [0.177, 1.63, 0.866], [8.501, 0.805, 5.811], [3.431, 11.061, 6.875], [3.664, 0.381, 0.106], [5.409, 7.857, 0.111], [0.76, 4.887, 13.175], [1.146, 12.037, 2.025], [1.138, 8.461, 5.501], [8.522, 3.818, 3.366], [11.173, 9.962, 11.715], [1.934, 1.553, 8.489], [8.806, 2.084, 9.642], [13.832, 5.578, 8.243], [5.685, 3.903, 6.774], [0.641, 0.257, 5.337], [12.645, 10.997, 5.625], [13.834, 9.302, 9.036], [7.181, 5.639, 11.33]]}}, "run_times": ["melt and quench on a learned NEP in LAMMPS, and an anneal on PET-MAD-S 1.6, 6 runs (100 atoms): 789 to 1,217 s each on 4 vCPUs (AMD EPYC, Intel Xeon).", "r²SCAN+rVV10 relaxation in VASP, 6 runs (100 atoms): 441 to 1,287 s each on 16 vCPUs (AMD EPYC).", "r²SCAN response to a field in VASP, 2 runs (100 atoms): 964 to 2,078 s each on 16 vCPUs (AMD EPYC, Intel Xeon).", "r²SCAN+rVV10 force constants in VASP, 2 runs (100 atoms): 639 to 857 s each on 16 vCPUs (AMD EPYC, Intel Xeon).", "r²SCAN+rVV10 elastic constants in VASP, 6 runs (100 atoms): 699 to 1,051 s each on 16 vCPUs (AMD EPYC, Intel Xeon).", "HSE06 levels in VASP, 4 runs (100 atoms): 96 to 183 s each on 16 vCPUs (AMD EPYC, Intel Xeon).", "r²SCAN optical spectrum in VASP, 4 runs (100 atoms): 288 to 494 s each on 16 vCPUs (AMD EPYC, Intel Xeon).", "r²SCAN response to a field in VASP, with no result, 2 runs: 58 to 119 s each on 16 vCPUs (AMD EPYC)."]}